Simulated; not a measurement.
{"formula": "SrAg2Se2", "space_group": "P-3m1", "property": "effective masses", "method": {"name": "r²SCAN+rVV10 without spin–orbit coupling or phonons, as the bare bands' conductivity masses, averaged over each edge's carriers at 300 K", "program": "The DFT code and BoltzTraP2 26.3.1", "known_error": "In our tests against HSE06 with spin–orbit coupling, r²SCAN's mean masses were 8% off for the electrons of 12 semiconductors and 13% off for the holes of nine, which were mostly too light."}, "notes": ["A carrier's mass is the harmonic mean over directions.", "The distance to the next band is the least at one k-point, among the states within 0.1 eV of the edge.", "Spin–orbit coupling splits a degenerate valence top, and can make the holes' density-of-states mass lighter.", "The remaining notes are on the crystal's structure and ground state.", "r²SCAN+rVV10 puts Cu's and Ag's filled d levels too high, so such a compound's gap is typically 0.6 to 1.1 eV too narrow, and can close."], "values": {"electron_mass_mₑ": 0.15, "electron_density_of_states_mass_mₑ": 0.14, "effective_density_of_conduction_states_at_300_K_per_cm3": 1.3e+18, "conduction_bottom_at": "Γ", "distance_to_the_next_conduction_band_eV": 1.77, "hole_mass_mₑ": 0.77, "hole_masses_by_direction_mₑ": {"in the ab plane": 0.7, "along c": 0.96}, "hole_density_of_states_mass_mₑ": 1.5, "effective_density_of_valence_states_at_300_K_per_cm3": 4.4e+19, "valence_top_at": "Γ", "distance_to_the_next_valence_band_eV": 0.0}, "structure": {"cell": {"a": 4.41, "c": 7.231}, "sites": [["Ag", "2d", "1/3", "2/3", 0.3822], ["Sr", "1a", 0, 0, 0], ["Se", "2d", "1/3", "2/3", 0.76]], "relaxed_in": "r²SCAN+rVV10", "starting_structure": "a calculated one, made by putting other elements into a structure from the Materials Project or the Crystallography Open Database and relaxing it with the learned potential PET-OMat"}, "ground_state": {"method": "r²SCAN+rVV10", "program": "dft", "energy_above_hull_meV_per_atom": 12, "magnetic_order": "none"}, "notes_on_the_results": {"notes": ["Two bands meet at the valence top."]}, "run_times": {"this_property": ["r²SCAN+rVV10 single point with band energies, 3 runs (5 atoms, 240 k-points): from 8 s (bands at 1 k-point) to 15 s (bands at 147 k-points) on 4 vCPUs (AMD EPYC), summing to 32 s.", "r²SCAN+rVV10 single point with band energies, 4 runs (5 atoms, 240 k-points): from 6 s (bands at 257 k-points) to 8 s (bands at 320 k-points) on 16 vCPUs (AMD EPYC), summing to 29 s.", "BoltzTraP2, band interpolation and Boltzmann transport (5 atoms, 4 bands, 694 irreducible k-points): 28 s on 4 vCPUs (Intel Xeon).", "Together these used 12 vCPU-minutes."]}}